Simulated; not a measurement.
{"formula": "Y6ON5", "space_group": "C2/m", "property": "relaxed structure and formation energy", "method": {"name": "r²SCAN", "program": "dft", "known_error": "On compounds other than oxides and halides in our tests, it missed measured formation enthalpies by 0.06 eV per atom and volumes by 1.6% on average. Its competing phases and elements may have used any of our builds. Put on one zero, their energies agreed within 0.13 meV per atom in nine of ten, but about one magnetic run in fifty ended in another state."}, "notes": ["A learned potential took the relaxation's first steps, and DFT finished it. No distortion of lower symmetry was looked for, except any that an order of spins or orbitals brings, so the crystal may be unstable against one.", "The hull is built from a list of measured and predicted phases of these elements, in the same method. Most of those were relaxed by a learned potential and then loosely by DFT, which in a few left the potential's cell as it was.", "In our tests the cohesive energies of 22 transition metals missed by 0.4 eV per atom on average, and a compound carries its elements' errors in proportion.", "The states at the Fermi level are averaged over about 0.1 eV.", "A label such as Y1 counts that element's sites, in the structure's order.", "The formation energy is relative to hcp Y (ferromagnetic in r²SCAN, unlike the real metal; the moments lower that metal by about 40 meV per Y atom), O₂ molecules and N₂ molecules.", "Our list of phases has no other structure of this formula, so none was compared."], "values": {"formation_energy_eV_per_atom": -2.211, "energy_above_hull_meV_per_atom": 0, "cohesive_energy_eV_per_atom": 6.5, "band_gap_eV": 0.0, "states_at_fermi_level_per_eV_per_atom": 0.13, "unenhanced_sommerfeld_coefficient_mJ_per_K2_per_mol_of_atoms": 0.3, "density_g_per_cm3": 5.92, "volume_Å3_per_atom": 14.48, "magnetic_order": "none", "dimensions_of_bonding": 3, "is_polar": false, "nearest_neighbours_Å": {"Y–N": 2.4, "Y–O": 2.47}, "neighbours": {"Y1": "5 N (1 at 2.40 and 4 at 2.44 Å) and 1 O at 2.48 Å [YN₅O octahedron]", "Y2": "5 N (1 at 2.41, 2 at 2.43 and 2 at 2.44 Å) and 1 O at 2.47 Å [YN₅O octahedron]", "O": "6 Y (4 at 2.47 and 2 at 2.48 Å)", "N1": "6 Y (2 at 2.40 and 4 at 2.44 Å)", "N2": "6 Y (4 at 2.43 and 2 at 2.44 Å)", "N3": "6 Y (2 at 2.41 and 4 at 2.44 Å)"}, "shortest_distances_of_other_pairs_Å": {"Y–Y": 3.41}, "lowest_mixture_of_other_formulas": [{"formula": "Y5ON4", "space_group": "Immm", "share_of_atoms": 0.833, "formation_energy_eV_per_atom": -2.247, "structure_is_from": "Alexandria"}, {"formula": "YN", "space_group": "Fm-3m", "share_of_atoms": 0.167, "formation_energy_eV_per_atom": -1.959, "structure_is_from": "the Materials Project"}], "energy_above_that_mixture_meV_per_atom": -12}, "structure": {"cell": {"a": 5.969, "b": 10.342, "c": 5.972, "beta": 109.47}, "sites": [["Y", "4i", 0.2538, 0, 0.7458], ["Y", "8j", 0.2469, 0.3309, 0.748], ["O", "2a", 0, 0, 0], ["N", "2d", 0, 0.5, 0.5], ["N", "4g", 0, 0.3331, 0], ["N", "4h", 0, 0.1669, 0.5]], "relaxed_in": "r²SCAN", "before_relaxation": {"source": "a calculated one from the Alexandria database", "space_group": "C2/m", "cell": {"a": 6.004, "b": 10.396, "c": 6.006, "beta": 109.49}, "sites": [["Y", "4i", 0.2539, 0, 0.7456], ["Y", "8j", 0.2467, 0.3307, 0.748], ["O", "2a", 0, 0, 0], ["N", "2d", 0, 0.5, 0.5], ["N", "4g", 0, 0.3332, 0], ["N", "4h", 0, 0.167, 0.5]]}}, "notes_on_the_results": {"notes": ["Through its 1 O and 5 N, each Y shares edges with 12 Y, and corners with 6 Y (Y–N/O–Y 179 to 180°).", "The relaxed crystal is itself among the listed phases, one from Alexandria.", "No lower state came from starting with parallel spins.", "Its Fermi level lies about 1.2 eV above a gap of about 0.8 eV, with 1 electron between them for every 12 atoms."]}, "run_times": {"relaxation_and_ground_state": ["The learned potential PET-MAD, first guess at the structure, which DFT may not use (12 atoms): 8 s on 4 vCPUs (AMD EPYC).", "r²SCAN single point, 2 runs (12 atoms): 12 s (192 k-points, light settings) and 16 s (60 k-points, spin-polarised) on 4 vCPUs (AMD EPYC).", "r²SCAN single point, 3 runs (12 atoms): from 8 s (192 k-points, spin-polarised, light settings) to 12 s (525 k-points) on 16 vCPUs (AMD EPYC), summing to 28 s.", "r²SCAN relaxation (12 atoms, 240 k-points, 5 steps): 12 s on 16 vCPUs (AMD EPYC).", "r²SCAN single point with band energies (12 atoms, 294 k-points, bands at 402 k-points): 12 s on 16 vCPUs (AMD EPYC).", "Together these used 16 vCPU-minutes."]}}